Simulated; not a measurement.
{"formula": "NpFe2", "space_group": "Fd-3m", "property": "Mössbauer parameters", "of": {"nucleus": "237Np"}, "method": {"name": "r²SCAN", "program": "dft", "known_error": "In our tests its isomer shifts missed 6 measured ones by 6 mm/s on average, of a range of 92."}, "notes": ["The parameters are for atoms at rest. They are calculated with harder PAW data than usual. Velocities are for the γ ray of 59.54 keV.", "The isomer shift is against NpAl₂, from the density at the nucleus by a straight line that is fitted to the measured shifts of 6 sites. So few sites, of which only one is in a metal, make the known error itself unsure. The one of Np(VI) was missed by 16 mm/s when it was left out of the fit.", "The remaining notes are on the crystal's structure and ground state.", "r²SCAN puts the magnetic metals Cr, Fe and Co too low in energy beside many of their compounds, so one that has been made can seem unstable, most of all where that element is among its competing phases.", "A partly filled 5f shell has several states in r²SCAN, and a calculation can end in one that is up to 0.1 eV per atom above the lowest, with another gap and another ranking of the magnetic orders. In our tests, r²SCAN's volumes for metals with moments on uranium, plutonium or americium ran from 6% too small to 15% too large.", "The ground state's moments on neptunium are the spins alone, without the orbital moments that spin–orbit coupling brings. The real moments on neptunium, and their order, may be quite different, and in many such metals they vanish.", "DFT can miss strong correlation in the 5f bands of neptunium, so the real states at the Fermi level may be quite different.", "r²SCAN can give a metal moments that are too large, or that the real one lacks, and can choose the wrong order."], "values": {"sites": {"Np": {"isomer_shift_mm_per_s": -25, "quadrupole_coupling_mm_per_s": 0}}}, "structure": {"origin_choice": 2, "cell": {"a": 7.228}, "sites": [["Np", "8a", 0.125, 0.125, 0.125], ["Fe", "16d", 0.5, 0.5, 0.5]], "relaxed_in": "r²SCAN", "starting_structure": "a calculated one from the Materials Project"}, "ground_state": {"method": "r²SCAN", "program": "dft", "energy_above_hull_meV_per_atom": 16, "magnetic_order": "ferrimagnetic"}, "notes_on_the_results": {"notes": ["No hyperfine field is given, since at Np it usually comes mostly from the 5f electrons' orbital moment, which needs spin–orbit coupling."]}, "run_times": {"this_property": ["r²SCAN single point with electric field gradients (6 atoms, 16×16×16 k-mesh, spin-polarised, 800 eV cutoff): 54 s on 16 vCPUs (AMD EPYC).", "r²SCAN single point with electric field gradients (6 atoms, 2,000 k-points, spin-polarised, 800 eV cutoff): 94 s on 4 vCPUs (AMD EPYC).", "Together these used 21 vCPU-minutes."]}}